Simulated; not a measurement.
{"formula": "Cs2LiGeBr5", "space_group": "Cmc2_1", "property": "relaxed structure and formation energy", "method": {"name": "r²SCAN+rVV10", "program": "dft"}, "notes": ["A learned potential took the relaxation's first steps, and DFT finished it. No distortion of lower symmetry was looked for, except any that an order of spins or orbitals brings, so the crystal may be unstable against one.", "The hull is built from a list of measured and predicted phases of these elements, in the same method. Most of those were relaxed by a learned potential and then loosely by DFT, which in a few left the potential's cell as it was.", "A label such as Cs1 counts that element's sites, in the structure's order.", "The formation energy is relative to bcc Cs, bcc Li, diamond Ge and solid Br₂.", "Our list of phases has no other structure of this formula, so none was compared.", "The gap of a halide in r²SCAN+rVV10 is typically 25 to 35% too narrow, by our tests."], "values": {"formation_energy_eV_per_atom": -1.486, "energy_above_hull_meV_per_atom": 46, "cohesive_energy_eV_per_atom": 3.11, "band_gap_eV": 2.76, "gap_is_direct": false, "least_direct_gap_eV": 3.06, "density_g_per_cm3": 3.98, "volume_Å3_per_atom": 34.49, "magnetic_order": "none", "dimensions_of_bonding": 3, "is_polar": true, "nearest_neighbours_Å": {"Li–Br": 2.44, "Ge–Br": 2.58, "Cs–Br": 3.47}, "neighbours": {"Cs1": "8 Br at 3.48 to 3.95 Å", "Cs2": "8 Br at 3.47 to 3.80 Å", "Li": "4 Br (1 at 2.44, 2 at 2.54 and 1 at 2.73 Å) [LiBr₄ tetrahedron, uneven bonds, angles 99 to 117°]", "Ge": "6 Br at 2.58 to 3.10 Å [GeBr₆ octahedron, uneven bonds, angles 82 to 99°]", "Br1": "2 Li at 2.54 Å (117° apart), 1 Ge at 3.10 Å and 2 Cs at 3.72 and 3.83 Å", "Br2": "2 Ge at 2.84 Å (99° apart) and 3 Cs (2 at 3.59 and 1 at 3.60 Å)", "Br3": "1 Li at 2.73 Å, 2 Ge at 2.92 Å and 3 Cs (1 at 3.80 and 2 at 3.95 Å)", "Br4": "1 Ge at 2.58 Å and 4 Cs (2 at 3.58 and 2 at 3.66 Å)", "Br5": "1 Li at 2.44 Å and 4 Cs (2 at 3.47 and 2 at 3.48 Å)"}, "shortest_distances_of_other_pairs_Å": {"Li–Ge": 3.74}, "lowest_mixture_of_other_formulas": [{"formula": "CsGeBr3", "space_group": "R3m", "share_of_atoms": 0.556, "formation_energy_eV_per_atom": -1.239, "structure_is_from": "the Materials Project"}, {"formula": "Cs3Li2Br5", "space_group": "Imm2", "share_of_atoms": 0.37, "formation_energy_eV_per_atom": -1.931, "structure_is_from": "the Materials Project"}, {"formula": "LiBr", "space_group": "Fm-3m", "share_of_atoms": 0.074, "formation_energy_eV_per_atom": -1.736, "structure_is_from": "the Materials Project"}], "energy_above_that_mixture_meV_per_atom": 46}, "structure": {"cell": {"a": 4.322, "b": 20.305, "c": 14.147}, "sites": [["Cs", "4a", 0, 0.1009, 0], ["Cs", "4a", 0, 0.1314, 0.3887], ["Li", "4a", 0, 0.432, 0.2263], ["Ge", "4a", 0, 0.2136, 0.6708], ["Br", "4a", 0, 0.0632, 0.6329], ["Br", "4a", 0, 0.2758, 0.0415], ["Br", "4a", 0, 0.3093, 0.3054], ["Br", "4a", 0, 0.3397, 0.6908], ["Br", "4a", 0, 0.4985, 0.3699]], "relaxed_in": "r²SCAN+rVV10", "before_relaxation": {"source": "a calculated one from the Alexandria database", "space_group": "Cmc2_1", "cell": {"a": 4.445, "b": 20.839, "c": 14.574}, "sites": [["Cs", "4a", 0, 0.1035, 0], ["Cs", "4a", 0, 0.1269, 0.3824], ["Li", "4a", 0, 0.4288, 0.2289], ["Ge", "4a", 0, 0.212, 0.6651], ["Br", "4a", 0, 0.0682, 0.6382], ["Br", "4a", 0, 0.2793, 0.0377], ["Br", "4a", 0, 0.3082, 0.294], ["Br", "4a", 0, 0.3385, 0.6864], ["Br", "4a", 0, 0.4941, 0.3718]]}}, "notes_on_the_results": {"notes": ["Through its 4 Br, Li shares edges with 2 Ge, and corners with 2 Li (Li–Br–Li 117°). Through its 6 Br, Ge shares edges with 2 Li and 2 Ge. That count leaves out Cs.", "No moments survive from a start with parallel spins.", "The band gap is indirect, from a point near k = (0.29, 0.98, 0) to the zone-boundary point k = (0, 1, 0). The least direct gap lies at the zone-boundary point k = (0, 1, 0). Here k is in the reciprocal axes of the conventional cell."], "on_the_method": {"known_error": "On compounds with a large volume per atom in our tests, it missed measured formation enthalpies by 0.06 eV per atom and volumes by 1.7% on average. Its competing phases and elements may have used any of our builds. Put on one zero, their energies agreed within 0.13 meV per atom in nine of ten, but about one magnetic run in fifty ended in another state."}}, "run_times": {"relaxation_and_ground_state": ["The learned potential PET-MAD, first guess at the structure, which DFT may not use (18 atoms): 15 s on 4 vCPUs (AMD EPYC).", "r²SCAN+rVV10 single point (18 atoms, 20 k-points, spin-polarised): 64 s on 4 vCPUs (Intel Xeon).", "r²SCAN+rVV10 single point (18 atoms, 81 k-points): 13 s on 16 vCPUs (Intel Xeon).", "r²SCAN+rVV10 relaxation (18 atoms, 20 k-points, 8 steps): 31 s on 16 vCPUs (Intel Xeon).", "r²SCAN+rVV10 single point with band energies, 4 runs (18 atoms, 20 k-points): from 15 s (bands at 10 k-points) to 33 s (bands at 28 k-points) on 16 vCPUs (Intel Xeon), summing to 88 s.", "Together these used 40 vCPU-minutes."]}}